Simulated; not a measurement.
{"formula": "NiPt3Zn4", "space_group": "I4/mmm", "property": "optical response and colour of a metal", "method": {"name": "r²SCAN", "program": "dft", "known_error": "In our tests on 21 metals, its reflectance near 633 nm missed the measured one by 4 percentage points in the median, but by 19 to 28 in copper, TiN and AuAl₂, and in an earlier test by 38 in VN."}, "notes": ["The spectrum is that of independent particles, without local fields or spin–orbit coupling. The free electrons' damping isn't calculated, but taken as 0.1 eV. The transitions between bands are smeared by 0.1 eV, and their lifetimes, which would smooth peaks and dips, are left out.", "A reflectance is a flat surface's at normal incidence, and the colour is that of its mirror reflection in daylight. They and ε are means over polarisations. The film is free-standing and has that mean ε, and the sunlight is AM1.5G. The sphere is far smaller than the wavelength, and a value for a range is a mean over photon energy.", "The lowest plasmon is taken as the first energy at which ε₁ rises through zero with an ε₂ under 2, or under 5 if that zero is sharp. The strongest peak of energy loss can lie far higher. Over 8 eV ε₁ often grazes zero, so the plasmon can be many eV wide, and another zero could have counted. Its energy hasn't been tested against measurement."], "values": {"unscreened_plasma_energy_of_free_electrons_eV": 7.0, "least_unscreened_plasma_energy_over_polarisations_eV": 6.22, "polarisation_of_plasmon_and_onset": "along c", "lowest_plasmon_eV": 15.08, "interband_onset_eV": null, "reflectance_percent": {"450 nm": 51, "550 nm": 58, "633 nm": 60, "650 nm": 61}, "permittivity_at_633_nm": {"ε1": -6.2, "ε2": 15}, "interband_ε2": {"0.5 eV": 15, "0.75 eV": 16, "1 eV": 18, "1.25 eV": 18, "1.5 eV": 17, "2 eV": 14, "3 eV": 11, "5 eV": 7.0}, "plasmonic_quality_−ε1/ε2_at_633_nm": 0.41, "colour_CIELAB": {"L*": 80, "a*": 0, "b*": 5, "C*": 5}, "sunlight_absorbed_by_an_opaque_piece_percent": 35, "daylight_through_a_10_nm_film_percent": 29, "width_of_hyperbolic_range_eV": 0.0, "absorption_of_a_small_sphere_in_water_um2_per_um3": {"400 to 700 nm": 20, "700 to 1350 nm": 5.4}, "mean_interband_ε2_from_800_to_2500_nm": 17}, "structure": {"cell": {"a": 3.978, "c": 13.739}, "sites": [["Ni", "2a", 0, 0, 0], ["Pt", "2b", 0, 0, 0.5], ["Pt", "4e", 0, 0, 0.2483], ["Zn", "8g", 0, 0.5, 0.1214]], "relaxed_in": "r²SCAN", "starting_structure": "a calculated one from the Alexandria database"}, "ground_state": {"method": "r²SCAN", "program": "dft", "energy_above_hull_meV_per_atom": 10, "magnetic_order": "none"}, "notes_on_the_results": {"notes": ["The free electrons' plasma energy is 7.00 eV (6.2 across c and 8.4 along c). The plasmon is given for light polarised along c, where the crystal conducts best. That polarisation's ε₁ first rises through zero at 4.63 eV, but with an ε₂ of 6.0 that is too damped to count as a plasmon. The lowest zero that is sharp, or has little loss, is the plasmon at 15.08 eV.", "Up to 8 eV, the mean ε₂ of the transitions between bands has a local peak of 18 at 1.2 eV. For light polarised along c, the ε₂ of the transitions between bands is already over 1 at 0.3 eV, the lowest energy that is looked at, so no onset is given. A clear window, in which it stays under 1 just above the plasmon, is looked for only where the plasmon lies under 5 eV.", "At 633 nm, by axis, ε is −2.3 + 17i across c and −14 + 12i along c. Depending on the polarisation, it reflects 54% across c and 73% along c, a contrast of 19 points.", "The absorption of a small sphere of it in water has no strong, clear peak between 0.5 and 5 eV, but rises to 52 μm² per μm³ by 5 eV. The sphere's plasmon needs ε₁ near −3.5 and a small ε₂.", "From 5.30 eV to 6.04 eV, ε₁ is negative for one polarisation and positive for another, and that is the widest of several such stretches. But to count as hyperbolic it has to be larger in size than ε₂ in both, and no such range is 0.05 eV wide. Within that stretch it comes nearest at 5.65 eV, where ε is 0.46 + 7.9i across c and −0.36 + 6.7i along c."]}, "run_times": {"this_property": ["r²SCAN single point with independent-particle optics (8 atoms, 512 k-points, 117 bands, k·p interpolation between the k-points): 67 s on 4 vCPUs (AMD EPYC)."]}}